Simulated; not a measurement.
{"formula": "Mg5CrS6", "space_group": "C2/m", "property": "altermagnetism and spin splitting", "method": {"name": "r²SCAN", "program": "dft", "known_error": "Its classing of a given order agreed with a second analysis for all 137 antiferromagnets in our tests, so it is as sure as the calculated order and structure."}, "notes": ["In the calculated order, spins are opposed in half of the Cr–Cr pairs at 6.32 Å and in all at 6.37 Å. The real crystal's pattern can be another.", "The remaining notes are on the crystal's structure and ground state.", "r²SCAN can choose the wrong magnetic order, or give one to a crystal that really has none.", "r²SCAN puts the magnetic metals Cr, Fe and Co too low in energy beside many of their compounds, so this crystal's energy above the hull may be too high."], "caution": "The crystal's structure or ground state is in some doubt; see the notes after the results.", "values": {"is_altermagnet": false, "largest_spin_moment_within_a_sphere_μB": 3.44}, "structure": {"cell": {"a": 6.326, "b": 11.064, "c": 6.323, "beta": 108.52}, "sites": [["Mg", "2a", 0, 0, 0], ["Mg", "4g", 0, 0.333, 0], ["Mg", "4h", 0, 0.1685, 0.5], ["Cr", "2d", 0, 0.5, 0.5], ["S", "4i", 0.2589, 0, 0.7412], ["S", "8j", 0.2544, 0.3337, 0.7524]], "relaxed_in": "r²SCAN", "starting_structure": "a calculated one from the Alexandria database"}, "ground_state": {"method": "r²SCAN", "program": "dft", "energy_above_hull_meV_per_atom": 34, "magnetic_order": "antiferromagnetic"}, "notes_on_the_results": {"notes": ["It isn't an altermagnet, since a translation takes one spin's atoms to the other's, which makes the two spins' bands the same at every k-point. None of the orders that were searched is one.", "The remaining notes are on the crystal's structure and ground state.", "Without a U, the gap in r²SCAN of a compound with moments on an open d shell can be several times too narrow."]}}